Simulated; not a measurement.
{"formula": "RaSrPb2O6", "space_group": "Pmc2_1", "property": "electric field gradients and quadrupole couplings", "method": {"name": "r²SCAN", "program": "dft", "known_error": "In our tests on 74 crystals, 83 quadrupole couplings of various elements lay typically 10% from the measured ones, and within 25% four times in five, though small ones can be far off."}, "notes": ["The gradients are for atoms at rest. Vzz is the tensor's principal value of largest size. A coupling is the size of eQVzz/h, for the isotope's tabulated quadrupole moment Q (Stone, IAEA, INDC(NDS)-0833, 2021). A site's number counts its element's sites in the structure's order.", "Spin–orbit coupling is left out, which can move the gradients at and beside Pb. In our tests it moved some heavy elements' by next to nothing, and Bi's in Bi₂Se₃ by over half.", "We haven't compared a gradient at Ra and Pb with measurement, so the known error doesn't cover it.", "The remaining notes are on the crystal's structure and ground state.", "Nearly all the compounds of Ra from which the hull is built are copies of like elements' compounds, so a missing competing phase is likelier than usual."], "caution": "Some of these results are doubtful; see the notes after them.", "values": {"sites": {"Ra": {"Vzz_1e21_V_per_m2": -16.2, "asymmetry": 0.99}, "Sr": {"Vzz_1e21_V_per_m2": -4.42, "asymmetry": 0.25, "isotope": "87Sr", "quadrupole_coupling_size_MHz": 32.6, "highest_NQR_line_MHz": 5.4}, "Pb": {"Vzz_1e21_V_per_m2": 2.27, "asymmetry": 0.51}, "O1": {"Vzz_1e21_V_per_m2": 13.7, "asymmetry": 0.02, "Vzz_axis": "along a (towards a neighbouring Pb)", "isotope": "17O", "quadrupole_coupling_size_MHz": 8.5, "highest_NQR_line_MHz": 2.55}, "O2": {"Vzz_1e21_V_per_m2": 11.1, "asymmetry": 0.33, "Vzz_axis": "along a", "isotope": "17O", "quadrupole_coupling_size_MHz": 6.87, "highest_NQR_line_MHz": 2.02}, "O3": {"Vzz_1e21_V_per_m2": 12.7, "asymmetry": 0.12, "Vzz_axis": "towards a neighbouring Pb", "isotope": "17O", "quadrupole_coupling_size_MHz": 7.85, "highest_NQR_line_MHz": 2.35}, "O4": {"Vzz_1e21_V_per_m2": 12.2, "asymmetry": 0.22, "Vzz_axis": "towards a neighbouring Pb", "isotope": "17O", "quadrupole_coupling_size_MHz": 7.54, "highest_NQR_line_MHz": 2.24}}}, "structure": {"cell": {"a": 8.556, "b": 6.029, "c": 6.055}, "sites": [["Ra", "2a", 0, 0.2434, 0], ["Sr", "2b", 0.5, 0.2529, 0.0611], ["Pb", "4c", 0.2573, 0.2496, 0.5223], ["O", "2a", 0, 0.2982, 0.5212], ["O", "2b", 0.5, 0.1642, 0.4857], ["O", "4c", 0.2289, 0.0385, 0.2325], ["O", "4c", 0.3007, 0.4655, 0.8041]], "relaxed_in": "r²SCAN", "starting_structure": "a guess, made by putting other elements into another crystal's structure, with its cell estimated from like compounds, by learned potentials and a fit to DFT's volumes"}, "ground_state": {"method": "r²SCAN", "program": "dft", "energy_above_hull_meV_per_atom": 20, "magnetic_order": "none"}, "notes_on_the_results": {"notes": ["By Löwdin's projections, O1's p orbital along the axis of Vzz holds 1.43 electrons, and the two across it 1.77 each on average; O3's p orbital along the axis of Vzz holds 1.45 electrons, and the two across it 1.77 each on average; O4's p orbital along the axis of Vzz holds 1.45 electrons, and the two across it 1.77 each on average. These counts move charge from anions to cations, so they compare only between sites with like neighbours, and to about 0.03 electron. In our tests such counts followed large changes of a gradient, but not always those of about 10%.", "Where the asymmetry is near 1, Vzz's sign and axis say little.", "The remaining notes are on the crystal's structure and ground state.", "At its size, the gap in r²SCAN is typically 20 to 40% too narrow, by our tests, and can be under half the real one."]}, "run_times": {"this_property": ["r²SCAN single point with electric field gradients (20 atoms, 108 k-points): 71 s on 4 vCPUs (Intel Xeon).", "r²SCAN single point (20 atoms, 108 k-points): 97 s on 4 vCPUs (Intel Xeon).", "Together these used 11 vCPU-minutes."]}}